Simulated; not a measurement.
{"material": "amorphous Si₃N₄", "defect": "S in place of Si", "method": "These results are calculated by density functional theory, in the hybrid HSE06 unless a key names another functional. The film is modelled by 6 periodic cells, with no surface, which were chosen from 32 for a low energy, a wide gap and few dangling bonds. First learned NEP potentials quenched them from the melt at about 20 K/ps and a chosen density, with springs against gas molecules, and the learned PET-MAD-S 1.6 annealed those. r²SCAN then aged each by keeping whichever of over 100 local disturbances lowered it, and r²SCAN+rVV10 relaxed it to zero stress. Plain r²SCAN then relaxed its atoms once more. Each site is a random Si atom of a cell. The film only relaxes about the defect, and isn't melted or annealed with it, so an impurity that was there during growth may be bonded otherwise. Our plane-wave PAW DFT code relaxed each charge at fixed volume and spin, first in r²SCAN (500 eV) from distorted starts and from the neighbouring charges' structures, and then in HSE06 (450 eV) from the best of those, at Γ. Spin–orbit coupling and zero-point motion are left out. Charged cells have Kumagai and Oba's correction, and vertical levels that of Gake et al., both in our own code, with the film's dielectric constants from perturbation theory in r²SCAN, at Γ in one to three of its cells.", "known_error": "In our tests, mostly on vacancies, H and main-group guests in oxides and nitrides, a site's thermodynamic level in HSE06 moved by 0.05 eV in VASP at the same structures (root mean square), by 0.2 in a cell four times as large, and by 0.2 with 60% more starts, which moved a mean of six sites by 0.1. Most hardly moved, and a few by 1 eV or more. Those starts moved HSE06's vertical levels by 0.4 eV, and formation energies in both HSE06 and r²SCAN by 0.2, apart from two sites in Si₃N₄. Where we compared them, HSE06's gaps of such cells lay from about 1.5 eV under measured ones (SiO₂ and AlN) to about 1 over (Nb₂O₅), so whether a level near an edge is in a real film's gap isn't settled.", "check_against_measurements": "We found no measured level of an identified defect in an amorphous nitride. In HSE06, eleven vertical levels in amorphous oxides were 0.9 eV from measured absorption, photoemission and detrapping energies (root mean square), which misses our bar of 0.6, though an absorption also has the attraction that these leave out. The error in a change was 1.2 eV, against 2.1 for predicting none. HSE06's thermodynamic levels in two silicate glasses failed against redox potentials in melts: under 80% of pairs were in order, and changes were worse than predicting none. A melt compensates each charge and these cells don't, and the errors follow the defect's charge, by about 1 eV for each unit.", "definitions": "A level is the Fermi level at which two relaxed charges are equal in energy, whatever barrier lies between them. A vertical level keeps the atoms of its first charge, and has no attraction between electron and hole. Each method's edges are its own highest filled and lowest empty levels of the same cell with nothing added. They can be tail states, and they and the film's own traps can lie on the miscoordinated atoms that a fast quench leaves. U is the level at which a charge gains an electron less that at which it loses one. It is given only at sites where every carrier is on or beside the defect, and the spin on the S changes in both steps with no bond between anions made or broken, so its mean needn't be the difference of the mean levels. A carrier counts as spread if under about half of it lies in a sphere of 15 atoms' volume. So small a cell can't hold a shallow, hydrogen-like state. A state with no unpaired electron is spin-restricted. Each method has its own state of each charge, which is the lowest that it found, except that one with a spread carrier has to be 0.7 eV lower to count, and one with a carrier trapped elsewhere 0.5 eV. Charges that weren't tried can be lower, as the film itself can trap further carriers. A bond is any contact within 0.45 Å of the covalent radii's sum that no third atom bridges at over 80°. Formation energies have the Fermi level at the method's own valence edge, and exchange atoms with orthorhombic S₈ and Si. They leave out what the glass itself gained, where undoing the defect shows a gain. If the S held all the change, its formal valence would be the charge plus 4. An atom's spin or share is that in its Voronoi cell.", "charges_tried": ["+2", "+1", "0", "−1"], "site": "4 of 6", "place_angstrom": [5.5, 5.11, 2.94], "bonds_of_the_Si_that_was_there_in_r2scan": "N at 1.70, N at 1.71, N at 1.71, N at 1.73 Å", "the_host_cells_atoms_by_number_of_bonds_in_r2scan": {"N": {"2": 3, "3": 56, "4": 5}, "Si": {"4": 46, "5": 2}}, "structure_before_relaxing_made_from_the_r2scan_host": {"lattice_angstrom": [[10.895, -0.11, -0.23], [-0.111, 10.593, 0.037], [-0.231, 0.037, 10.568]], "positions_angstrom": {"N1": [8.18, 4.23, 0.93], "N2": [6.52, 0.1, 9.46], "N3": [7.82, 9.2, 4.79], "N4": [3.16, 2.53, 0.58], "N5": [0.16, 4.86, 8.09], "N6": [5.73, 0.32, 6.84], "N7": [5.23, 3.56, 2.25], "N8": [5.9, 0.13, 4.06], "N9": [1.57, 10.33, 7.78], "N10": [7.11, 6.58, 0.59], "N11": [5.29, 4.15, 7.15], "N12": [2.09, 9.65, 10.44], "N13": [7.27, 9.54, 2.02], "N14": [4.32, 7.58, 6.56], "N15": [3.23, 3.65, 5.17], "N16": [2.48, 4.24, 2.72], "N17": [7.47, 2.34, 8.16], "N18": [1.25, 0.19, 2.22], "N19": [9.86, 2.35, 6.88], "N20": [9.54, 6.27, 9.98], "N21": [8.59, 1.46, 0.4], "N22": [4.88, 6.47, 9.06], "N23": [1.02, 7.09, 6.51], "N24": [9.58, 3.28, 4.01], "N25": [4.81, 5.26, 4.49], "N26": [6.9, 1.74, 2.34], "N27": [1.92, 1.7, 6.45], "N28": [6.91, 8.38, 7.76], "N29": [8.71, 10.39, 7.96], "N30": [4.51, 9.2, 8.72], "N31": [4.66, 8.19, 0.63], "N32": [4.71, 6.1, 1.79], "N33": [8.92, 7.16, 2.11], "N34": [7.29, 5.13, 8.63], "N35": [2.18, 9.92, 4.8], "N36": [9.76, 3.53, 9.56], "N37": [10.87, 2.75, 1.55], "N38": [7.17, 5.26, 3.31], "N39": [8.37, 8.78, 10.25], "N40": [5.85, 2.62, 10.38], "N41": [7.79, 4.11, 5.99], "N42": [1.22, 1.8, 4.05], "N43": [1.27, 2.48, 8.97], "N44": [5.33, 8.03, 3.6], "N45": [9.33, 7.93, 6.5], "N46": [3.6, 4.05, 9.38], "N47": [-0.28, 8.82, 8.97], "N48": [2.66, 8.55, 2.48], "N49": [1.31, 4.8, 0.21], "N50": [10.42, 10.21, 5.78], "N51": [2.99, 6.85, 4.39], "N52": [9.47, 0.51, 3.03], "N53": [5.72, 2.46, 4.88], "N54": [2.82, 5.52, 7.28], "N55": [0.02, 5.5, 2.73], "N56": [2.38, 7.81, 8.79], "N57": [3.78, 1.49, 3.0], "N58": [8.13, 1.24, 5.53], "N59": [3.88, 1.31, 8.79], "N60": [9.49, 5.95, 4.81], "N61": [0.95, 4.51, 5.32], "N62": [0.29, 7.95, 4.06], "N63": [0.25, 8.2, 1.18], "N64": [6.75, 6.78, 5.57], "Si65": [7.53, 9.54, 8.91], "Si66": [2.08, 3.61, 10.06], "Si67": [6.29, 0.96, 5.51], "Si68": [5.27, 7.87, 7.98], "Si69": [10.62, 7.15, 2.35], "Si70": [8.03, 5.71, 1.96], "Si71": [4.94, 7.01, 5.02], "Si72": [5.34, 6.65, 0.23], "Si73": [1.35, 0.1, 6.06], "Si74": [7.65, 8.09, 6.18], "Si75": [7.79, 5.53, 4.99], "Si76": [4.2, 5.05, 8.19], "Si77": [5.13, 0.16, 8.33], "Si78": [10.46, 7.28, 5.35], "Si79": [6.63, 3.06, 1.33], "Si80": [-0.21, 3.17, 8.38], "Si81": [4.85, 3.74, 5.55], "Si82": [8.1, 0.59, 1.91], "Si83": [1.75, 2.88, 5.28], "Si84": [2.38, 0.58, 3.5], "Si85": [2.02, 8.28, 4.08], "Si86": [7.11, 1.65, 9.69], "Si87": [3.44, 8.7, 9.91], "Si88": [10.62, 5.05, 9.49], "Si89": [6.99, 3.97, 7.55], "Si90": [8.9, 2.9, 5.45], "Si91": [9.89, 9.35, 7.28], "Si92": [9.53, 2.9, 0.5], "Si93": [7.93, 5.56, 10.0], "Si94": [7.91, 8.21, 1.15], "Si95": [9.12, -0.08, 4.68], "Si96": [0.98, 4.37, 1.87], "Si97": [1.35, 9.15, 8.96], "Si98": [4.19, 7.75, 2.26], "Si99": [2.68, 7.22, 7.19], "Si100": [3.54, 2.98, 2.14], "Si101": [11.0, 1.32, 2.58], "Si102": [2.93, 5.1, 4.26], "Si103": [5.48, 1.63, 3.37], "Si104": [6.51, 9.3, 3.63], "Si105": [1.56, 9.36, 1.39], "Si106": [1.18, 5.39, 6.84], "Si107": [2.27, 1.35, 8.1], "Si108": [10.42, 4.69, 4.07], "Si109": [8.53, 1.32, 7.27], "Si110": [9.9, 7.98, 10.1], "Si111": [4.21, 2.55, 9.93], "S112": [5.5, 5.11, 2.94]}}, "gap_in_hse06_ev": 4.14, "gap_in_r2scan_ev": 3.26, "levels": [{"charges": "+2/+1", "above_valence_edge_in_hse06_ev": 0.95, "below_conduction_edge_in_hse06_ev": 3.18, "above_valence_edge_in_r2scan_ev": -0.19}, {"charges": "+1/0", "above_valence_edge_in_hse06_ev": 0.19, "below_conduction_edge_in_hse06_ev": 3.95, "above_valence_edge_in_r2scan_ev": 0.06}, {"charges": "0/−1", "above_valence_edge_in_hse06_ev": 2.81, "below_conduction_edge_in_hse06_ev": 1.33, "above_valence_edge_in_r2scan_ev": 2.01}, {"charges": "+2/0", "above_valence_edge_in_hse06_ev": 0.57, "below_conduction_edge_in_hse06_ev": 3.57, "above_valence_edge_in_r2scan_ev": -0.06}], "vertical_levels": [{"from_charge": "+2", "to_charge": "+1", "above_valence_edge_in_hse06_ev": 3.44, "below_conduction_edge_in_hse06_ev": 0.7}, {"from_charge": "+1", "to_charge": "0", "above_valence_edge_in_hse06_ev": 1.61, "below_conduction_edge_in_hse06_ev": 2.53}, {"from_charge": "−1", "to_charge": "0", "above_valence_edge_in_hse06_ev": 0.49, "below_conduction_edge_in_hse06_ev": 3.65}], "u_by_charge_in_hse06_ev": {"+1": -0.76, "0": 2.62}, "gained_by_the_glass_itself_in_hse06_ev": 0.32, "gained_by_the_glass_itself_in_r2scan_ev": 0.3, "states_in_hse06": [{"charge": "+2", "unpaired_electrons": 0, "lowest_of_the_charges_tried_at_fermi_levels": "below 0.57 eV", "formation_energy_in_r2scan_ev": 5.09, "correction_included_in_hse06_ev": 0.71, "bonds_of_the_added_S": "N at 1.56, N at 1.58, N at 1.58, N at 1.61 Å", "other_minima": [{"uncorrected_energy_over_this_in_hse06_ev": 0.69, "unpaired_electrons": 2, "carriers": "some trapped elsewhere in the film"}], "unpaired_electrons_tried_in_either_method": [0, 2], "starts": {"HSE06": 3, "r²SCAN": 21}, "largest_force_ev_per_angstrom": 0.007, "relaxed_positions_of_atoms_that_moved_over_0.15_angstrom": {"N1": [8.13, 4.04, 1.14], "N6": [5.75, -0.02, 6.94], "N7": [5.27, 3.65, 2.43], "N8": [5.85, -0.01, 4.16], "N9": [1.72, 10.41, 7.71], "N10": [7.07, 7.2, -0.04], "N15": [3.3, 3.77, 4.94], "N16": [2.39, 4.27, 2.6], "N18": [1.15, 0.28, 2.13], "N20": [9.51, 6.57, 9.6], "N23": [1.14, 7.12, 6.33], "N25": [5.06, 5.32, 4.37], "N26": [6.78, 1.66, 2.4], "N28": [7.11, 8.11, 8.0], "N30": [4.6, 9.01, 9.0], "N31": [4.22, 7.47, 0.87], "N32": [6.12, 5.81, 1.7], "N33": [8.8, 7.06, 1.95], "N38": [7.37, 5.06, 3.48], "N39": [8.59, 9.05, 10.34], "N47": [-0.16, 9.08, 8.96], "N48": [2.68, 8.97, 2.58], "N49": [1.2, 4.87, 0.1], "N51": [2.86, 6.86, 3.85], "N53": [5.6, 2.29, 5.0], "N61": [1.09, 4.62, 5.14], "N62": [0.16, 8.01, 3.98], "N64": [6.95, 6.76, 5.63], "Si67": [6.23, 0.79, 5.63], "Si70": [7.92, 5.58, 1.87], "Si71": [5.31, 6.98, 5.09], "Si72": [5.51, 6.56, 0.18], "Si74": [7.8, 8.12, 6.22], "Si75": [7.94, 5.45, 5.12], "Si77": [5.11, 0.02, 8.46], "Si85": [1.86, 8.41, 4.04], "Si87": [3.37, 8.37, 10.02], "Si88": [10.47, 5.15, 9.35], "Si93": [7.79, 6.58, 9.15], "Si96": [0.88, 4.39, 1.74], "Si97": [1.48, 9.25, 8.9], "Si98": [3.9, 7.76, 2.6], "Si102": [2.59, 5.13, 4.1], "Si103": [5.42, 1.46, 3.47], "Si110": [10.03, 8.16, 10.06], "S112": [5.85, 4.99, 3.06]}}, {"charge": "+1", "unpaired_electrons": 1, "carriers": "on or beside the defect", "formation_energy_in_r2scan_ev": 4.9, "correction_included_in_hse06_ev": 0.18, "bonds_of_the_added_S": "N at 1.63, N at 1.65, N at 1.68, N at 1.81 Å", "atoms_with_most_spin": [{"atom": "S112", "spin": 0.32}, {"atom": "N32", "spin": 0.27, "from_the_added_atom_angstrom": 1.8, "bonds": "Si at 1.73, Si at 1.77, S at 1.81 Å"}, {"atom": "N25", "spin": 0.19, "from_the_added_atom_angstrom": 1.7, "bonds": "S at 1.68, Si at 1.78, Si at 1.82 Å"}], "other_minima": [{"uncorrected_energy_over_this_in_hse06_ev": -0.33, "unpaired_electrons": 1, "carriers": "some trapped elsewhere in the film"}], "unpaired_electrons_tried_in_either_method": [1], "starts": {"HSE06": 2, "r²SCAN": 32}, "largest_force_ev_per_angstrom": 0.036, "relaxed_positions_of_atoms_that_moved_over_0.15_angstrom": {"N1": [8.23, 3.96, 1.2], "N6": [5.75, -0.02, 6.94], "N7": [5.21, 3.64, 2.51], "N8": [5.87, 0.01, 4.13], "N9": [1.76, 10.4, 7.72], "N10": [7.05, 7.35, -0.14], "N12": [2.21, 9.51, 10.47], "N15": [3.29, 3.74, 4.96], "N20": [9.52, 6.59, 9.58], "N23": [1.14, 7.11, 6.32], "N25": [5.13, 5.26, 4.59], "N28": [7.13, 8.15, 7.97], "N30": [4.6, 9.03, 8.99], "N31": [4.28, 7.41, 0.86], "N32": [6.24, 5.48, 1.31], "N33": [8.79, 7.04, 1.87], "N39": [8.63, 9.09, 10.34], "N44": [5.38, 7.89, 3.62], "N45": [9.47, 7.98, 6.53], "N47": [-0.14, 9.09, 8.96], "N48": [2.71, 8.9, 2.57], "N49": [1.2, 4.87, 0.11], "N51": [2.88, 6.81, 3.86], "N53": [5.59, 2.29, 5.02], "N61": [1.06, 4.6, 5.14], "N62": [0.17, 7.99, 3.97], "N64": [6.96, 6.8, 5.67], "Si65": [7.61, 9.6, 9.03], "Si67": [6.22, 0.8, 5.63], "Si69": [10.5, 7.12, 2.26], "Si70": [7.94, 5.52, 1.82], "Si71": [5.31, 6.95, 5.14], "Si72": [5.58, 6.53, 0.1], "Si74": [7.81, 8.15, 6.22], "Si77": [5.12, 0.04, 8.46], "Si85": [1.88, 8.37, 4.03], "Si87": [3.41, 8.34, 10.02], "Si88": [10.46, 5.15, 9.36], "Si93": [7.8, 6.63, 9.12], "Si94": [7.93, 8.31, 1.0], "Si96": [0.88, 4.37, 1.75], "Si97": [1.51, 9.24, 8.9], "Si98": [3.93, 7.68, 2.59], "Si102": [2.58, 5.1, 4.13], "Si103": [5.44, 1.51, 3.47], "Si110": [10.05, 8.17, 10.05], "S112": [5.67, 5.15, 3.0]}}, {"charge": "0", "unpaired_electrons": 0, "carriers": "on or beside the defect", "lowest_of_the_charges_tried_at_fermi_levels": "above 0.57 eV and below 2.81 eV", "formation_energy_in_r2scan_ev": 4.96, "bonds_of_the_added_S": "N at 1.66, N at 1.67, N at 1.69, N at 2.13 Å", "unpaired_electrons_tried_in_either_method": [0, 2], "starts": {"HSE06": 2, "r²SCAN": 43}, "largest_force_ev_per_angstrom": 0.026, "relaxed_positions_of_atoms_that_moved_over_0.15_angstrom": {"N1": [8.33, 3.94, 1.23], "N6": [5.73, -0.01, 6.91], "N7": [5.15, 3.63, 2.57], "N9": [1.76, 10.38, 7.72], "N10": [7.03, 7.36, -0.14], "N12": [2.23, 9.47, 10.48], "N15": [3.28, 3.73, 4.98], "N16": [2.36, 4.23, 2.64], "N20": [9.53, 6.58, 9.58], "N23": [1.13, 7.1, 6.33], "N25": [5.13, 5.27, 4.66], "N28": [7.13, 8.16, 7.97], "N30": [4.6, 9.03, 8.99], "N31": [4.32, 7.33, 0.86], "N32": [6.3, 5.21, 1.07], "N33": [8.77, 7.03, 1.85], "N39": [8.63, 9.08, 10.33], "N45": [9.47, 7.98, 6.53], "N47": [-0.13, 9.08, 8.96], "N48": [2.72, 8.83, 2.56], "N49": [1.2, 4.86, 0.12], "N51": [2.88, 6.79, 3.89], "N53": [5.61, 2.32, 5.03], "N61": [1.05, 4.59, 5.15], "N62": [0.18, 7.97, 3.96], "N64": [6.95, 6.81, 5.68], "Si65": [7.61, 9.61, 9.03], "Si67": [6.22, 0.82, 5.61], "Si69": [10.48, 7.1, 2.25], "Si70": [7.9, 5.49, 1.76], "Si71": [5.31, 6.96, 5.16], "Si72": [5.62, 6.41, 0.07], "Si74": [7.82, 8.15, 6.21], "Si77": [5.12, 0.04, 8.45], "Si79": [6.6, 3.33, 1.36], "Si85": [1.89, 8.34, 4.02], "Si87": [3.44, 8.29, 10.03], "Si88": [10.46, 5.13, 9.37], "Si93": [7.8, 6.64, 9.13], "Si94": [7.91, 8.31, 1.0], "Si96": [0.88, 4.35, 1.76], "Si97": [1.53, 9.22, 8.91], "Si98": [3.97, 7.61, 2.59], "Si102": [2.57, 5.08, 4.14], "Si110": [10.05, 8.16, 10.05], "S112": [5.53, 5.2, 3.05]}}, {"charge": "−1", "unpaired_electrons": 1, "carriers": "on or beside the defect", "lowest_of_the_charges_tried_at_fermi_levels": "above 2.81 eV", "formation_energy_in_r2scan_ev": 6.97, "correction_included_in_hse06_ev": 0.2, "bonds_of_the_added_S": "N at 1.62, N at 1.67 Å", "atoms_with_most_spin": [{"atom": "S112", "spin": 0.43}, {"atom": "N32", "spin": 0.2, "from_the_added_atom_angstrom": 1.6, "bonds": "S at 1.62, Si at 1.72, Si at 1.90 Å"}, {"atom": "N38", "spin": 0.14, "from_the_added_atom_angstrom": 2.6, "bonds": "Si at 1.64, Si at 1.69 Å"}], "other_minima": [{"uncorrected_energy_over_this_in_hse06_ev": 0.17, "unpaired_electrons": 1}], "unpaired_electrons_tried_in_either_method": [1], "starts": {"HSE06": 2, "r²SCAN": 38}, "largest_force_ev_per_angstrom": 0.018, "relaxed_positions_of_atoms_that_moved_over_0.15_angstrom": {"N6": [5.61, 0.18, 6.86], "N7": [5.05, 3.53, 2.51], "N10": [7.11, 6.97, 0.2], "N12": [2.17, 9.52, 10.44], "N15": [3.27, 3.65, 5.0], "N22": [4.87, 6.43, 8.88], "N23": [1.16, 7.1, 6.36], "N25": [4.81, 5.37, 4.65], "N26": [6.83, 1.92, 2.29], "N30": [4.6, 9.06, 8.95], "N31": [4.32, 7.48, 0.8], "N32": [5.58, 4.97, 0.85], "N38": [7.53, 5.06, 3.41], "N39": [8.52, 8.94, 10.31], "N48": [2.73, 8.99, 2.55], "N51": [2.84, 6.87, 3.74], "N54": [2.89, 5.51, 7.15], "N55": [-0.26, 5.46, 2.71], "N60": [9.62, 5.92, 4.95], "N64": [6.93, 6.77, 5.61], "Si70": [8.63, 5.42, 2.26], "Si71": [5.29, 6.96, 5.08], "Si72": [5.52, 6.45, -0.02], "Si79": [6.48, 3.36, 1.28], "Si87": [3.42, 8.39, 9.98], "Si93": [7.92, 5.73, 10.05], "Si98": [3.95, 7.74, 2.54], "Si100": [3.41, 2.91, 2.2], "Si102": [3.12, 5.13, 4.09], "Si108": [10.44, 4.63, 4.2], "S112": [5.18, 5.19, 2.4]}}]}